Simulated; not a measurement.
{"material": "HfO2 with N on 3.12% of the anion sites and compensating vacancies on 1.56% of the O sites, as a (001) film at 0% biaxial strain", "wanted": "its permittivity, stiffness and piezoelectric constants", "series": ["Fluorite oxides with 2 N on anion sites and 1 anion vacancy, in a cell of 32 formula units, as a (001) film at 0% strain: the host changes", "HfO2 with 2 N on anion sites and 1 anion vacancy, in a cell of 32 formula units, as a (001) film: the strain changes"], "method": "Plane-wave PAW DFT in our DFT code, at 0 K, in a neutral periodic cell of 32 formula units, Hf32O61N2, with a smooth cutoff centred at 570 eV (510 in HSE06). Structures were searched with the learned potential PET-MAD, and relaxed on the forces of r²SCAN+rVV10. Vacancies and guest anions are on the lowest sites that a search of each stress-free phase found. The search for the tetragonal phase leans against forms in which Hf and Zr lose their eighth bond, so such a form can lie lower. The film is a bulk cell with no surfaces, whose plane is held at this strain from the same composition's stress-free polar phase (positive is tensile). It can stretch and shear out of that plane. The other phases are clamped to that plane, each in the lowest of the orientations that fit it best. One that wasn't found may last in an orientation that fits less well. Values in r²SCAN, PBEsol and LDA are each relaxed again in that functional, on its own lattice. Gaps are between the last filled and the first empty level on four k-points that include Γ, after a search for lower electronic states, and HSE06's are on the r²SCAN+rVV10 structures. Optical permittivities and Born charges are by perturbation theory, on k-points that our DFT code refines. The ions' harmonic response, the stiffness and the Berry phases are by finite differences on the k-point (¼, ¼, ¼).", "definitions": "Permittivities are relative and at fixed strain, stiffnesses are at fixed field, and piezoelectric constants are the proper ones. All are those of one domain, with no part from moving walls, hopping defects or a change of phase. Axes 1, 2 and 3 are x, y and z, which lie along or near each cell's a, b and c. In the polar phase a is the long axis, and c points along the polarisation as counted from the fluorite structure. The tetragonal phase has a cell like the fluorite's, and its fourfold axis is that of its largest shift, which is usually a. d33f is along the normal of the film, with the plane across it clamped. A mean is a third of the trace. Stiffnesses are the slopes of the stress in the strained state, and C13 is that of σ3. The effective polar frequency is that at which one vibration with all the Born charges' strength would give the ions' part of the permittivity. The shifts are means along axis 3, for a field or a strain along it, and linearity is tested only there. Coordinations are Hoppe's effective ones.", "known_errors": ["Mean errors of r²SCAN+rVV10 against measurements at room temperature, with marks that were set beforehand: monoclinic and polar fluorites' static permittivity, 17% on 4 values (mark 25%); bulk yttria-stabilised zirconia's static permittivity, 21% on 4 values (mark 20%) and 44% on 1 change with doping, which misses; doped tetragonal and cubic films' static permittivity, 41% on 6 values (mark 25%), which misses; yttria-stabilised zirconia's optical permittivity, 9% on 1 value (mark 10%).", "For HfO2 and its alloys alone, the sizes were off by these amounts: static permittivity −31 to +145% (8 values).", "For ZrO2 and its alloys alone, the sizes were off by these amounts: static permittivity −11 to +27% (6 values); optical permittivity +9% (1 value).", "Laboratories differ by up to about half on these permittivities. Stiffnesses, piezoelectric constants, strained films and uncompensated vacancies weren't checked against measurements.", "Against denser k-meshes, in one or two doped cells, the semilocal permittivities, stiffnesses and e33 moved by 0.2% at most, and the shears' e by under 2%, but the one k-point splits tetragonal HfO2's two equal principal values by up to 6%.", "In 16 polar cells VASP, along our DFT code's patterns of shifts, differed on average by 2.9% in the ions' part of ε33, 3.7% in e33 and 0.6% in C33.", "In 3 doped hafnias, the standard deviation between two or three quasi-random arrangements was 0 to 2% in the monoclinic phase's mean static permittivity, 1 to 5% in the polar one's, 18 to 39% in the tetragonal one's and 7 to 43% in e33.", "In 5 doped zirconias, the standard deviation between two or three quasi-random arrangements was 0 to 1% in the monoclinic phase's mean static permittivity, 1 to 10% in the polar one's, 2 to 7% in the tetragonal one's and 3 to 32% in e33."], "doubts": ["Some of these results are doubtful; see the notes after them."], "phases": {"polar orthorhombic (Pca2₁)": {"mean_static_permittivity": {"r²SCAN+rVV10": 20.8, "r²SCAN": 21.4, "PBEsol": 22.1, "LDA": 21.0}, "static_permittivity_normal_to_the_film": {"r²SCAN+rVV10": 21.6, "r²SCAN": 22.2, "PBEsol": 22.5, "LDA": 21.3}, "static_permittivity_11_22_33": {"r²SCAN+rVV10": [18.8, 21.9, 21.6], "r²SCAN": [19.3, 22.7, 22.2], "PBEsol": [20.0, 23.7, 22.5], "LDA": [19.0, 22.6, 21.3]}, "mean_optical_permittivity": {"r²SCAN+rVV10": 4.8, "r²SCAN": 4.78, "PBEsol": 5.22, "LDA": 5.24}, "e33_C_per_m2": {"r²SCAN+rVV10": -1.09, "r²SCAN": -0.98, "PBEsol": -1.05, "LDA": -1.17}, "e31_C_per_m2": {"r²SCAN+rVV10": -1.33, "r²SCAN": -1.56, "PBEsol": -1.31, "LDA": -1.06}, "e32_C_per_m2": {"r²SCAN+rVV10": -1.28, "r²SCAN": -1.28, "PBEsol": -1.24, "LDA": -1.2}, "e15_C_per_m2": {"r²SCAN+rVV10": -0.17, "r²SCAN": -0.22, "PBEsol": -0.17, "LDA": -0.11}, "e24_C_per_m2": {"r²SCAN+rVV10": 0.62, "r²SCAN": 0.61, "PBEsol": 0.65, "LDA": 0.68}, "d33f_pm_per_V": {"r²SCAN+rVV10": -2.62, "r²SCAN": -2.35, "PBEsol": -2.63, "LDA": -2.83}, "C11_C22_C33_GPa": {"r²SCAN+rVV10": [412, 413, 417], "r²SCAN": [392, 411, 418], "PBEsol": [393, 394, 398], "LDA": [428, 414, 414]}, "C23_C13_C12_GPa": {"r²SCAN+rVV10": [138, 123, 160], "r²SCAN": [136, 115, 150], "PBEsol": [134, 122, 154], "LDA": [144, 138, 173]}, "C44_C55_C66_GPa": {"r²SCAN+rVV10": [93, 94, 131], "r²SCAN": [92, 89, 127], "PBEsol": [86, 88, 123], "LDA": [91, 96, 133]}, "gap_eV": {"r²SCAN+rVV10": 3.81, "r²SCAN": 3.88, "PBEsol": 3.42, "LDA": 3.39, "HSE06": 4.8}, "lattice_constants_A": {"r²SCAN+rVV10": [5.227, 5.02, 5.063], "r²SCAN": [5.242, 5.032, 5.077], "PBEsol": [5.224, 5.02, 5.06], "LDA": [5.178, 4.98, 5.016]}, "what_explains_them_in_r²SCAN+rVV10": {"angles_deg": [90.1, 89.7, 90.0], "volume_per_cation_site_A3": 33.21, "density_g_per_cm3": 10.493, "by_element": {"Hf": {"coordination": 6.7, "bond_A": 2.131, "bader_charge_e": 2.72, "mean_born_charge_e": 5.16, "shift_against_O_pm_per_MV_per_cm": 0.69, "shift_against_O_pm_per_percent_of_strain": -0.89}, "O": {"coordination": 3.4, "bond_A": 2.13, "bader_charge_e": -1.37, "mean_born_charge_e": -2.61}, "N": {"coordination": 3.8, "bond_A": 2.12, "bader_charge_e": -1.74, "mean_born_charge_e": -3.05, "shift_against_O_pm_per_MV_per_cm": 0.32, "shift_against_O_pm_per_percent_of_strain": -0.74}}, "mean_stress_in_the_plane_GPa": 0.0, "anions'_mean_polar_shift_A": 0.274, "vacancies'_and_guest_anions'_sites": [{"what": "N", "bonded_sites": ["Hf", "Hf", "Hf", "Hf"], "nearest_vacancy_A": 4.2}, {"what": "anion vacancy", "bonded_sites": ["Hf", "Hf", "Hf"]}, {"what": "N", "bonded_sites": ["Hf", "Hf", "Hf", "Hf"], "nearest_vacancy_A": 2.5}], "effective_polar_frequency_per_cm": 314, "ions'_part_of_the_permittivity_33": {"linear": 16.8, "between fields of ±1 MV/cm": 16.8}, "with_the_ions_clamped": {"e33_C_per_m2": 0.59, "C33_GPa": 456}, "ions'_part_of_e33_C_per_m2": {"linear": -1.69, "between strains of ±0.5%": -1.69}}}, "tetragonal (P4₂/nmc)": {"orientation": "It has its fourfold axis in the film's plane.", "mean_static_permittivity": {"r²SCAN+rVV10": 28.0, "r²SCAN": 29.2, "PBEsol": 29.4, "LDA": 27.8}, "static_permittivity_normal_to_the_film": {"r²SCAN+rVV10": 29.3, "r²SCAN": 30.2, "PBEsol": 30.9, "LDA": 29.2}, "static_permittivity's_principal_values": {"r²SCAN+rVV10": [19.7, 29.1, 35.2], "r²SCAN": [20.0, 30.2, 37.2], "PBEsol": [21.2, 30.3, 36.7], "LDA": [20.6, 27.8, 34.9]}, "mean_optical_permittivity": {"r²SCAN+rVV10": 4.8, "r²SCAN": 4.78, "PBEsol": 5.22, "LDA": 5.24}, "gap_eV": {"r²SCAN+rVV10": 4.02, "r²SCAN": 4.05, "PBEsol": 3.5, "LDA": 3.43, "HSE06": 5.07}, "lattice_constants_A": {"r²SCAN+rVV10": [5.227, 5.02, 5.078], "r²SCAN": [5.242, 5.032, 5.09], "PBEsol": [5.224, 5.02, 5.078], "LDA": [5.178, 4.98, 5.036]}, "share_of_Hf_and_Zr_with_eight_bonds_of_those_that_vacancies_allow": {"r²SCAN+rVV10": 0.18, "r²SCAN": 0.18, "PBEsol": 0.14, "LDA": 0.18}, "what_explains_them_in_r²SCAN+rVV10": {"angles_deg": [86.4, 89.8, 90.0], "volume_per_cation_site_A3": 33.25, "density_g_per_cm3": 10.481, "by_element": {"Hf": {"coordination": 6.4, "bond_A": 2.127, "bader_charge_e": 2.72, "mean_born_charge_e": 5.17, "shift_against_O_pm_per_MV_per_cm": 1.02}, "O": {"coordination": 3.3, "bond_A": 2.127, "bader_charge_e": -1.37, "mean_born_charge_e": -2.6}, "N": {"coordination": 3.8, "bond_A": 2.15, "bader_charge_e": -1.79, "mean_born_charge_e": -3.23, "shift_against_O_pm_per_MV_per_cm": 0.57}}, "mean_stress_in_the_plane_GPa": 0.4, "anions'_mean_tetragonal_shift_along_a_b_c_A": [0.3, 0.01, 0.01], "vacancies'_and_guest_anions'_sites": [{"what": "N", "bonded_sites": ["Hf", "Hf", "Hf", "Hf"], "nearest_vacancy_A": 5.1}, {"what": "anion vacancy", "bonded_sites": ["Hf", "Hf", "Hf", "Hf"]}, {"what": "N", "bonded_sites": ["Hf", "Hf", "Hf", "Hf"], "nearest_vacancy_A": 2.6}], "effective_polar_frequency_per_cm": 259, "ions'_part_of_the_permittivity_33": {"linear": 24.4, "between fields of ±1 MV/cm": 24.5}}}, "monoclinic (P2₁/c)": {"orientation": "It has its long axis (when stress-free) along the film's normal and its twofold axis in the film's plane.", "mean_static_permittivity": {"r²SCAN+rVV10": 17.2, "r²SCAN": 17.6, "PBEsol": 18.2, "LDA": 17.4}, "static_permittivity_normal_to_the_film": {"r²SCAN+rVV10": 14.9, "r²SCAN": 15.3, "PBEsol": 15.6, "LDA": 14.9}, "static_permittivity's_principal_values": {"r²SCAN+rVV10": [14.5, 18.5, 18.6], "r²SCAN": [14.9, 18.8, 19.2], "PBEsol": [15.3, 19.5, 19.7], "LDA": [14.6, 18.6, 19.0]}, "mean_optical_permittivity": {"r²SCAN+rVV10": 4.67, "r²SCAN": 4.64, "PBEsol": 5.05, "LDA": 5.08}, "gap_eV": {"r²SCAN+rVV10": 3.97, "r²SCAN": 4.04, "PBEsol": 3.56, "LDA": 3.5, "HSE06": 4.97}, "lattice_constants_A": {"r²SCAN+rVV10": [5.227, 5.02, 5.264], "r²SCAN": [5.242, 5.032, 5.288], "PBEsol": [5.224, 5.02, 5.271], "LDA": [5.178, 4.98, 5.224]}, "what_explains_them_in_r²SCAN+rVV10": {"angles_deg": [98.8, 89.9, 90.0], "volume_per_cation_site_A3": 34.12, "density_g_per_cm3": 10.213, "by_element": {"Hf": {"coordination": 6.6, "bond_A": 2.124, "bader_charge_e": 2.71, "mean_born_charge_e": 5.1, "shift_against_O_pm_per_MV_per_cm": 0.41}, "N": {"coordination": 3.8, "bond_A": 2.122, "bader_charge_e": -1.76, "mean_born_charge_e": -3.07, "shift_against_O_pm_per_MV_per_cm": 0.06}, "O": {"coordination": 3.4, "bond_A": 2.124, "bader_charge_e": -1.36, "mean_born_charge_e": -2.57}}, "mean_stress_in_the_plane_GPa": -1.0, "vacancies'_and_guest_anions'_sites": [{"what": "N", "bonded_sites": ["Hf", "Hf", "Hf", "Hf"], "nearest_vacancy_A": 4.0}, {"what": "N", "bonded_sites": ["Hf", "Hf", "Hf", "Hf"], "nearest_vacancy_A": 2.5}, {"what": "anion vacancy", "bonded_sites": ["Hf", "Hf", "Hf"]}], "effective_polar_frequency_per_cm": 350, "ions'_part_of_the_permittivity_33": {"linear": 10.4, "between fields of ±1 MV/cm": 10.4}}}}, "r²SCAN+rVV10_structure_of_the_polar_phase": {"cell_A": [[10.455, 0.0, 0.0], [0.0, 10.04, 0.0], [0.044, -0.023, 10.126]], "fractional_positions": {"Hf": "0.9849 0.9907 0.0011; 0.9836 0.9906 0.4992; 0.0177 0.7600 0.7507; 0.0168 0.7590 0.2502; 0.9830 0.4912 0.0007; 0.9809 0.4908 0.4991; 0.0116 0.2547 0.7483; 0.0174 0.2569 0.2469; 0.7657 0.9919 0.7506; 0.7664 0.9899 0.2497; 0.7316 0.7581 0.0006; 0.7330 0.7610 0.4998; 0.7656 0.4925 0.7523; 0.7673 0.4913 0.2523; 0.7352 0.2569 0.9994; 0.7320 0.2587 0.5032; 0.4838 0.9931 0.0006; 0.4864 0.9927 0.4996; 0.5278 0.7794 0.7364; 0.5153 0.7575 0.2496; 0.4874 0.4799 0.0161; 0.4826 0.4896 0.5008; 0.5124 0.2671 0.7538; 0.5184 0.2556 0.2555; 0.2676 0.9915 0.7499; 0.2669 0.9909 0.2486; 0.2366 0.7579 0.0015; 0.2351 0.7591 0.5012; 0.2503 0.4832 0.7427; 0.2648 0.4903 0.2509; 0.2386 0.2637 0.9921; 0.2332 0.2542 0.4974", "O": "0.8677 0.8518 0.8748; 0.8874 0.8550 0.6251; 0.8670 0.8553 0.3747; 0.8834 0.8535 0.1252; 0.9318 0.5920 0.8213; 0.8168 0.5915 0.5721; 0.9333 0.5904 0.3207; 0.8155 0.5886 0.0698; 0.8660 0.3551 0.8747; 0.8799 0.3561 0.6258; 0.8666 0.3542 0.3754; 0.8843 0.3551 0.1249; 0.9364 0.0873 0.8215; 0.8187 0.0924 0.5702; 0.9352 0.0881 0.3167; 0.8170 0.0881 0.0689; 0.6223 0.9002 0.8788; 0.6165 0.8942 0.3710; 0.6334 0.8935 0.1249; 0.6661 0.6550 0.8228; 0.5674 0.6571 0.5715; 0.6822 0.6595 0.3187; 0.5649 0.6595 0.0692; 0.6206 0.3980 0.8813; 0.6296 0.3981 0.6298; 0.6179 0.3952 0.3781; 0.6349 0.3908 0.1306; 0.6831 0.1640 0.8179; 0.5621 0.1673 0.5652; 0.6850 0.1589 0.3216; 0.5672 0.1605 0.0712; 0.3732 0.8503 0.8725; 0.3804 0.8571 0.6222; 0.3669 0.8539 0.3737; 0.3838 0.8572 0.1240; 0.3234 0.5947 0.5832; 0.4326 0.5885 0.3227; 0.3223 0.5925 0.0739; 0.3775 0.3522 0.6207; 0.3662 0.3550 0.3750; 0.3838 0.3499 0.1304; 0.4327 0.0930 0.8211; 0.3150 0.0875 0.5681; 0.4337 0.0878 0.3164; 0.3151 0.0907 0.0657; 0.1203 0.8945 0.8754; 0.1340 0.8937 0.6255; 0.1178 0.8938 0.3756; 0.1334 0.8941 0.1256; 0.1928 0.6578 0.8233; 0.0709 0.6550 0.5747; 0.1831 0.6585 0.3230; 0.0685 0.6593 0.0706; 0.1092 0.3921 0.8710; 0.1271 0.3896 0.6196; 0.1159 0.3944 0.3721; 0.1360 0.3957 0.1205; 0.1863 0.1643 0.8134; 0.0656 0.1581 0.5680; 0.1842 0.1596 0.3173; 0.0679 0.1613 0.0659", "N": "0.6333 0.9000 0.6238; 0.3719 0.3876 0.8718"}}, "notes_on_the_results": {"doubts": ["In every method the tetragonal cell has distorted with the cell's own period, and only 14 to 18% of the Hf and Zr that could have eight bonds keep them. That can halve its permittivity."]}, "run_times": ["one phase's search with PET-MAD, and its r²SCAN+rVV10 relaxations in our DFT code, 6 runs (95 atoms): 1,053 to 4,534 s each on 8 vCPUs (AMD EPYC).", "one phase's r²SCAN+rVV10 relaxations in our DFT code as a clamped film, with starts and steps from PET-MAD, 3 runs (95 atoms): 139 to 800 s each on 8 vCPUs (AMD EPYC, Intel Xeon).", "r²SCAN+rVV10 relaxations and responses to fields and strains, for 3 phases, in our DFT code (95 atoms): 6,529 s on 16 vCPUs (AMD EPYC 9755).", "the phases relaxed again in r²SCAN, in our DFT code, with steps from PET-MAD (95 atoms): 194 s on 8 vCPUs (AMD EPYC).", "r²SCAN relaxations and responses to fields and strains, for 3 phases, in our DFT code (95 atoms): 1,701 s on 16 vCPUs (AMD EPYC).", "the phases relaxed again in PBEsol, in our DFT code, with steps from PET-MAD (95 atoms): 150 s on 8 vCPUs (AMD EPYC).", "PBEsol relaxations and responses to fields and strains, for 3 phases, in our DFT code (95 atoms): 2,087 s on 16 vCPUs (AMD EPYC).", "the phases relaxed again in LDA, in our DFT code, with steps from PET-MAD (95 atoms): 461 s on 8 vCPUs (Intel Xeon).", "LDA relaxations and responses to fields and strains, for 3 phases, in our DFT code (95 atoms): 1,581 s on 16 vCPUs (Intel Xeon 6975P-C).", "HSE06 single points in our DFT code, with a search for lower electronic states (95 atoms): 30 s on one H100."]}